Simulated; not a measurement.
{"property": "capture of carriers at a defect's level", "host": "α-Al₂O₃", "formula": "Al2O3", "space_group": "R-3c", "defect": "an interstitial Fe", "symbol": "Fe_i", "level": "(+2/+1)", "method": "Every value is calculated by DFT, and not measured, in our plane-wave PAW DFT code. Each is under its method's name: the screened hybrid HSE06; DD-r²SCAN, which is r²SCAN with a share of 1/ε∞ = 0.322 of unscreened exact exchange; the middle-range hybrid HISS; or plain r²SCAN, whose gap is too narrow. The cell has 190 sites, on r²SCAN's lattice, with one mean-value k-point and smooth cutoffs centred on 510 eV (HSE06 and HISS) and 540 eV (DD-r²SCAN and r²SCAN). Each charge's start came from a search of many sites, shapes and spins in r²SCAN and HSE06. HSE06 relaxed those starts. To find two states that a downhill path joins, one charge's structure is then given the other charge and relaxed. Each method relaxed both states at those spins, and followed each along the line through the minima, with closed shells kept unpolarised. Lower electronic states were searched for at both minima's structures, and not at the other points. The points take a looser SCF tolerance than the default, which moved a test's energy by under 0.2 meV. Where the carrier leaves its orbital on the defect, the difference of the two curves is extended as a straight line. Levels have Kumagai and Oba's correction (Phys. Rev. B 89, 195205), and count from that method's own band edges. The ions beyond the cell are added, as a second vibration that a point charge displaces, to the relaxation energies, Huang–Rhys factors, light, barriers and cross-sections. Cross-sections follow Alkauskas, Yan and Van de Walle (Phys. Rev. B 90, 075202), on each method's anharmonic curves. All take HSE06's electron–phonon coupling with the bands within 26 meV of the edge, uncorrected for the cell's charge, and a point charge's Sommerfeld factor at HSE06's harmonic mean mass. That analysis is by our own code. There is no spin–orbit coupling, dispersion term, vibrational entropy or narrowing of the gap by vibrations.", "lab_check": {"result": "This kind missed most of the marks that were set before it was compared with measurements. Only its levels passed. The figures are HSE06's, mostly for Si, Ge and GaN, and no gate oxide or silicon nitride was checked.", "levels": "Passed in HSE06 and DD-r²SCAN, and missed in the other two. 55 of 57 were found, and missed by 0.13 eV on average (10% of the gap), and by up to 0.67. DD-r²SCAN's missed by 0.13, HISS's by 0.18 and r²SCAN's by 0.28. Differences within a host missed by 0.14 eV, which is 90% of their mean size, though those over 0.2 eV had the right sign in 93% of pairs. The only three in oxides (Ga₂O₃ and ZnO) were all about 0.4 eV too shallow (34 to 71% of their depth). HSE06's gaps of GaN and AlN are 8% too narrow, and the other hybrids' 5 to 16% too wide. Oxides' gaps may be further off.", "relaxation_energies": "Missed. 20 were too large by 0.17 eV on average (53% of the measured mean), as an offset and not a factor, and the other hybrids' were larger still. In GaN about 0.07 eV of that comes from how the measured ones are defined. Changes within a host were good to 28%, and those over 0.1 eV had the right sign in 96% of pairs. Ten phonon energies were 37% too low, largely as they leave out the ions beyond the cell.", "light": "Missed. All 16 energies were too low, by 0.45 eV on average (17%; DD-r²SCAN's missed by 12% and HISS's by 11%) and by up to 1.3 in ZnO, though changes over 0.2 eV within a host all had the right sign. Ten widths in GaN were within 11% on average, but their order was unreliable.", "cross_sections": "Missed badly. 30 of 44 got a value. The 16 that release under three times their relaxation energy were off by a median factor of 10, and by up to 10⁵. The other 14 were off by a median factor of about 6,000, and by up to 10¹⁰ or more, nearly all too low, as were all 7 at attractive centres.", "barriers": "Missed. The cross-sections' own had a value for only 11, which missed by 0.02 eV on average, or as much as their size. Of the 16 classical barriers on the curves, 8 were under 0.1 eV, and the rest were 0.12 to 2.3 eV. So a high barrier or a small cross-section here doesn't show that the real capture is slow."}, "known_error": "A random sample, of 69 levels of 25 defects, was repeated in HSE06 in a cell about twice as large, at one k-point. In gaps over 2 eV the levels moved by 0.3% of the gap on average, the relaxation energies by 1.5% of their mean and the barriers by 5% of theirs. In narrower gaps those were 1.3%, 7% and 27%, the last mostly in a few cases. Cross-sections typically moved under twofold, but at worst by over 10⁵ (in Ge). By the later, fuller set of those repeats, about one in nine distances between the minima, and one in seven Huang–Rhys factors, moved by 10% or more. Searching 26 crossings in all coordinates changed their barriers by about 20% of their mean, and lowered 5 by over 0.1 eV. In a small cell, VASP's HSE06 repeated 172 sums of the two relaxation energies to 0.3% of their mean in the wider gaps, and to 0.5% in the narrower. In one more it ended in another electronic state, and was 55% higher. A barrier that rests on an extended curve is rough. Searching 47 defects again, with three times the random moves, found a state that was over 0.1 eV lower at 5 of their 154 stable charges (3%), all in oxides.", "definitions": "Q is the mass-weighted distance along the straight line from the higher charge's minimum (x = 0) to the lower's (x = 1). A charge's relaxation energy is its energy at the other's structure above its own minimum. Its phonon energy is from the cell's curvature along Q about that minimum, and its Huang–Rhys factor counts the phonons in its relaxation. A barrier on the curves is the least classical energy at which the two states meet, with the carrier at its band's edge. Tunnelling or a crossing off the line can make a real activation energy far lower, and a repulsive centre's field adds to it. Marcus's is (released − λ)²/4λ, for the mean relaxation energy λ, where the two are within twofold. A capture is inverted if it releases more than the final charge's relaxation energy. Light's energies are vertical ones, between the level and that band's edge. They're given where they lie in the gap and both charges keep the carrier on the defect, and don't show that it glows. A width is at half height, for a Gaussian. It takes one vibration along the line for all those in the cell, and so is narrower than they would give wherever soft and stiff ones both take part. A cross-section is for direct capture by many phonons alone, into one final structure, and is the coefficient over √(3kT/m), with the density-of-states mass. It leaves out capture through excited or hydrogen-like states, other vibrations, Auger capture and light, so a real one can be far larger. The carrier is taken to be in its band, though many oxides trap holes by themselves. A host's atom between the sites, with an empty site beside it, has sometimes just swung aside by about 1 Å, with its bonds whole. A small v is a vacancy.", "notes_with_values_in_HSE06_unless_they_name_another_method": ["Some of these results are doubtful; see the notes after them."], "band_gap_eV": {"HSE06": 8.11, "DD-r²SCAN": 10.15, "HISS": 9.45, "r²SCAN": 7.15}, "level_above_valence_band_eV": {"HSE06": 4.06, "DD-r²SCAN": 5.14, "HISS": 4.77, "r²SCAN": 3.3}, "distance_between_the_minima_u½Å": {"HSE06": 1.31, "DD-r²SCAN": 1.25, "HISS": 1.31, "r²SCAN": 1.27}, "longest_move_of_an_atom_Å": {"HSE06": 0.14, "DD-r²SCAN": 0.13, "HISS": 0.14, "r²SCAN": 0.14}, "part_of_each_relaxation_energy_from_ions_beyond_the_cell_eV": 0.39, "states": [{"charge": 2, "net_spin_μB": 2, "structure_in_HSE06": "One Fe lies between the sites, with 6 O at 1.92 to 2.02 Å and 2 Al at 2.24 Å.", "relaxation_energy_eV": {"HSE06": 1.48, "DD-r²SCAN": 1.48, "HISS": 1.55, "r²SCAN": 1.39}, "phonon_energy_meV": {"HSE06": 75, "DD-r²SCAN": 78, "HISS": 77, "r²SCAN": 74}, "Huang_Rhys_factor": {"HSE06": 18.0, "DD-r²SCAN": 18.0, "HISS": 19.0, "r²SCAN": 17.0}}, {"charge": 1, "net_spin_μB": 3, "structure_in_HSE06": "One Fe lies between the sites, with 6 O at 2.06 to 2.08 Å and 2 Al at 2.19 Å.", "relaxation_energy_eV": {"HSE06": 1.54, "DD-r²SCAN": 1.51, "HISS": 1.61, "r²SCAN": 1.43}, "phonon_energy_meV": {"HSE06": 75, "DD-r²SCAN": 78, "HISS": 77, "r²SCAN": 74}, "Huang_Rhys_factor": {"HSE06": 19.0, "DD-r²SCAN": 18.0, "HISS": 19.0, "r²SCAN": 18.0}}], "electron_capture": {"reaction": "Fe_i(+2) + e⁻ → Fe_i(+1)", "centre": "attractive", "energy_released_eV": {"HSE06": 4.05, "DD-r²SCAN": 5.01, "HISS": 4.68, "r²SCAN": 3.85}, "barrier_rests_on_an_extended_curve_in": "r²SCAN", "Marcus's_barrier_eV": {"HSE06": 1.07, "DD-r²SCAN": 2.07, "HISS": 1.51, "r²SCAN": 1.06}, "emitted_light_eV": {"HSE06": 2.51, "DD-r²SCAN": 3.5, "HISS": 3.06, "r²SCAN": 2.43}, "its_width_at_0_K_eV": {"HSE06": 0.85, "DD-r²SCAN": 0.85, "HISS": 0.88, "r²SCAN": 0.82}, "absorbed_light_that_frees_the_carrier_eV": {"HSE06": 5.53, "DD-r²SCAN": 6.49, "HISS": 6.23, "r²SCAN": 5.24}, "doubts_on_the_cross_section": "With the coupling at Fe_i(+2) instead, HSE06 gives 3.7e-21 cm². An attractive centre often captures much faster through its hydrogen-like states.", "direct_multiphonon_cross_section_at_300_K_cm²": {"HSE06": 5.9e-20, "DD-r²SCAN": "under 1e-24", "HISS": 3.7e-22, "r²SCAN": 6.7e-20}, "in_HSE06": {"coupling_eV_per_u½Å": 0.087, "coupling_taken_at": "Fe_i(+1)", "Sommerfeld_factor_at_300_K": 20.0, "coefficient_at_300_K_cm³_per_s": 1.1e-12, "cross_section_cm²": {"150 K": 5.9e-20, "450 K": 1.5e-19}, "its_activation_energy_near_300_K_eV": 0.03}}, "hole_capture": {"reaction": "Fe_i(+1) + h⁺ → Fe_i(+2)", "centre": "repulsive", "energy_released_eV": {"HSE06": 4.06, "DD-r²SCAN": 5.14, "HISS": 4.77, "r²SCAN": 3.3}, "barrier_rests_on_an_extended_curve_in": "HSE06, DD-r²SCAN, HISS and r²SCAN", "Marcus's_barrier_eV": {"HSE06": 1.08, "DD-r²SCAN": 2.22, "HISS": 1.6, "r²SCAN": 0.64}, "emitted_light_eV": {"HSE06": 2.58, "DD-r²SCAN": 3.66, "HISS": 3.21, "r²SCAN": 1.91}, "its_width_at_0_K_eV": {"HSE06": 0.8, "DD-r²SCAN": 0.82, "HISS": 0.83, "r²SCAN": 0.78}, "absorbed_light_that_frees_the_carrier_eV": {"HSE06": 5.6, "DD-r²SCAN": 6.65, "HISS": 6.38, "r²SCAN": 4.73}, "doubts_on_the_cross_section": "The coupling along the line is very weak, as it is where symmetry forbids it, so other vibrations, or a band just past the edge, may carry the capture.", "direct_multiphonon_cross_section_at_300_K_cm²": {"HSE06": "under 1e-24", "DD-r²SCAN": "under 1e-24", "HISS": "under 1e-24", "r²SCAN": "under 1e-24"}, "in_HSE06": {"coupling_eV_per_u½Å": 0.0, "coupling_taken_at": "Fe_i(+2)", "Sommerfeld_factor_at_300_K": 0.0013}}, "agreement_between_methods": {"the_level_lies": {"in the gap's upper half": "HSE06, DD-r²SCAN and HISS", "in the gap's lower half": "r²SCAN"}, "the_lower_barrier_on_the_curves_is": {"the electron's": "HSE06, DD-r²SCAN and HISS", "the hole's": "r²SCAN"}, "the_electron's_capture_is": {"inverted": "HSE06, DD-r²SCAN, HISS and r²SCAN"}, "the_hole's_capture_is": {"inverted": "HSE06, DD-r²SCAN, HISS and r²SCAN"}, "range_of_λ_among_the_hybrids_as_percent_of_its_mean": 6}, "atoms_in_HSE06": {"orbital_that_takes_the_carrier": "By Löwdin's projections at x = 0.5 and one k-point, which can make like atoms differ, it has 75% on Fe1 (mostly d), 7% on O1 (mostly p) and 7% on O2 (mostly p), and 0% on the half of the atoms that is furthest from the defect.", "bonds_and_near_distances_that_change_most_Å_from_+2_to_+1": ["O2–Fe1 1.923 → 2.061", "O1–Fe1 1.923 → 2.060", "Al4–O1 2.082 → 1.948", "Al3–O2 2.082 → 1.948", "O3–Fe1 1.974 → 2.076", "O4–Fe1 1.974 → 2.076"], "columns": "atom | place at x = 0, in Å from the defect's middle | move to x = 1, in Å | moments at x = 0 and 1, in μB | Bader charges likewise", "nearest_atoms": ["Fe1 | 0.00 0.00 0.00 | 0.00 0.00 0.00 | 1.77 2.67 | 1.15 0.65", "O1 | 0.85 1.35 1.07 | 0.08 0.09 0.07 | -0.01 0.04 | -1.61 -1.69", "O2 | -0.85 -1.35 -1.07 | -0.08 -0.09 -0.07 | -0.01 0.04 | -1.61 -1.69", "O3 | -1.63 0.06 1.10 | -0.10 0.02 0.04 | 0.04 0.04 | -1.64 -1.69", "O4 | 1.63 -0.06 -1.10 | 0.10 -0.02 -0.04 | 0.04 0.04 | -1.64 -1.69", "O5 | -0.77 1.48 -1.14 | -0.01 0.04 0.01 | 0.06 0.04 | -1.66 -1.69", "O6 | 0.77 -1.48 1.14 | 0.01 -0.04 -0.01 | 0.06 0.04 | -1.66 -1.69", "Al1 | 0.00 0.01 -2.24 | 0.02 -0.02 0.05 | 0.01 0.00 | 2.57 2.56", "Al2 | 0.00 -0.01 2.24 | -0.02 0.02 -0.05 | 0.01 0.00 | 2.57 2.56", "Al3 | -2.42 -1.38 -2.43 | 0.02 -0.01 0.02 | 0.00 0.00 | 2.59 2.59", "Al4 | 2.42 1.38 2.43 | -0.02 0.01 -0.02 | 0.00 0.00 | 2.59 2.59"]}, "curves_in_HSE06": {"columns": "x | Q in u½Å | the cell's energy in eV above its own minimum, of Fe_i(+2) | of Fe_i(+1). Brackets mark a point that the curve leaves out, as one charge's electrons are changing their state there or before it, and a dash one that wasn't obtained.", "points": ["-1.42 | -1.86 | 2.615 | (6.415)", "-1.06 | -1.39 | 1.411 | 5.015", "-0.70 | -0.92 | 0.609 | 3.404", "-0.35 | -0.46 | 0.150 | 2.122", "0.00 | 0.00 | 0.000 | 1.143", "0.25 | 0.33 | 0.071 | 0.637", "0.50 | 0.66 | 0.278 | 0.282", "0.75 | 0.98 | 0.617 | 0.072", "1.00 | 1.31 | 1.084 | 0.000", "1.35 | 1.77 | (1.875) | 0.140", "1.72 | 2.26 | – | 0.600", "2.10 | 2.75 | – | 1.401", "2.50 | 3.27 | – | 2.603"]}, "host_crystal": {"primitive_cell_Å": ["-4.7596 0.0000 0.0000", "2.3798 -4.1219 0.0000", "-2.3798 1.3740 4.3321"], "supercell_matrix": [[-2, -3, -1], [0, 2, -1], [3, 0, -1]], "nearest_image_Å": 12.7, "means_over_directions_in_r²SCAN": {"optical_permittivity": 3.1, "static_permittivity": 10.1, "mean_longitudinal_optical_phonon_meV": 108}, "masses_of_one_band_and_valley_in_HSE06": {"electron": {"density_of_states": 0.38, "harmonic_mean": 0.38}, "hole": {"density_of_states": 2.1, "harmonic_mean": 0.9}}}, "notes_on_the_results": {"notes_with_values_in_HSE06_unless_they_name_another_method": ["This Fe_i(+2) lies 0.60 eV above the lowest that was found at that charge, which has a net spin of 0 μB against this one's 2. The level between the two charges' lowest states is at 4.66 eV from the valence band's edge.", "At its own structure Fe_i(+2) has a lower electronic state than the one whose values are given: by 0.45 eV in HSE06 (net spin 0 μB), 0.77 eV in DD-r²SCAN (net spin 4 μB), 0.44 eV in HISS (net spin 0 μB) and 0.68 eV in r²SCAN (net spin 0 μB).", "At the other charge's structure Fe_i(+2) has a lower electronic state than the one whose values are given: by 0.82 eV in HSE06 (net spin 4 μB), 1.04 eV in DD-r²SCAN (net spin 4 μB), 0.78 eV in HISS (net spin 4 μB) and 0.62 eV in r²SCAN (net spin 4 μB).", "At the other charge's structure Fe_i(+1) has a lower electronic state than the one whose values are given: by 0.06 eV in r²SCAN (net spin 1 μB).", "One carrier changes the net spin by only 1 μB, so no single capture joins the two charges' lowest states."]}, "run_times": ["HSE06 relaxation and search for lower electronic states in our DFT code, 4 runs (191 atoms): 35 to 78 s each on one H100.", "HSE06 in our DFT code: both charges' relaxations, the points of both curves, and the searches for lower electronic states (191 atoms): 333 s on one H100.", "HSE06 relaxation of the perfect supercell, and band edges in the primitive cell, in our DFT code (190 atoms): 22 s on one H200.", "HSE06 electron–phonon couplings with the band edges in our DFT code (191 atoms): 199 s on one H100.", "DD-r²SCAN in our DFT code: both charges' relaxations, the points of both curves, and the searches for lower electronic states (191 atoms): 488 s on one H100.", "DD-r²SCAN relaxation of the perfect supercell, and band edges in the primitive cell, in our DFT code (190 atoms): 14 s on one H200.", "HISS in our DFT code: both charges' relaxations, the points of both curves, and the searches for lower electronic states (191 atoms): 424 s on one H100.", "HISS relaxation of the perfect supercell, and band edges in the primitive cell, in our DFT code (190 atoms): 28 s on one H200.", "r²SCAN in our DFT code: both charges' relaxations, the points of both curves, and the searches for lower electronic states (191 atoms): 1,912 s on 32 vCPUs (AMD EPYC 9755).", "r²SCAN relaxation of the perfect supercell, and band edges in the primitive cell, in our DFT code (190 atoms): 12 s on 32 vCPUs (AMD EPYC)."]}